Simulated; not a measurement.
{"formula": "Ba4AsP2", "space_group": "I-42d", "property": "magnetic moments under pressure", "method": {"name": "r²SCAN+rVV10, from cells of slightly less and more volume with the shape and atoms relaxed, at 0 K", "program": "dft", "known_error": "In our tests of r²SCAN on three strongly magnetic metals, the net moment's fall with pressure was within 12% of the measured one in two of them, but three times too small in YFe₂, and in 29 crystals whose d ln m/d ln V was 1 or more, another meta-GGA found no magnetic order in half, and typically differed by a factor of two in the rest."}, "caution": "The crystal's structure or ground state is in some doubt; see the notes after the results.", "values": {"log_moment_slope_with_log_volume": 0.53, "hydrostatic_bulk_modulus_GPa": 36.3}, "structure": {"cell": {"a": 9.795, "c": 9.764}, "sites": [["Ba", "16e", 0.0715, 0.1776, 0.307], ["As", "4a", 0, 0, 0], ["P", "8d", 0.3744, 0.25, 0.125]], "relaxed_in": "r²SCAN+rVV10", "starting_structure": "a calculated one from the Alexandria database"}, "ground_state": {"method": "r²SCAN+rVV10", "program": "dft", "energy_above_hull_meV_per_atom": 62, "magnetic_order": "ferromagnetic", "kind_of_order_is_decided_in_this_method": false}, "notes_on_the_results": {"notes": ["With 2% less and more volume (steps of 0.02 in ln V), and the shape and atoms relaxed, in the same magnetic order, the pressure changes by +0.76 and −0.69 GPa, which is a bulk modulus of 36.3 GPa. Each 1% of volume changes a by 0.34% and c by 0.31%.", "The integral of the spin density's size, which is 0.10 μB per atom, changes by −1.25% when squeezed and by +0.88% when stretched, so d ln m/d ln V is 0.53. The net moment changes by −0.008 and +0.006 μB per formula unit.", "The remaining notes are on the crystal's structure and ground state.", "The magnetic order is undecided, since the lowest states are too close to rank with confidence. DFT often gives a metal weak moments that the real one lacks, so this one's may not be real."]}, "run_times": {"this_property": ["r²SCAN+rVV10 relaxation in a fixed cell, 5 runs (14 atoms, 192 k-points, spin-polarised): from 56 s (2 steps) to 2.5 min (3 steps) on 16 vCPUs (Intel Xeon), summing to 7.4 min."]}}